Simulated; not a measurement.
{"formula": "Ba3SbBO3", "space_group": "P6_3/mmc", "property": "orbital make-up of the electronic states", "method": {"name": "r²SCAN+rVV10, with Löwdin's projections of the states", "program": "our DFT code", "known_error": "In our tests on 61 crystals, our DFT code and VASP agreed within 0.05 eV on a centre and 1 point on a share nine times in ten, but another choice of orbitals often changes a share by 10 to 60% of itself, and typically moves a centre by 0.1 eV, or by 0.3 for an early metal's d and 0.7 for a metal's p."}, "notes": ["Our DFT code projects the states on free atoms' orbitals, made orthogonal by Löwdin's method, and our own script averages over energy, so counts and shares are approximate.", "A shell's centre is the mean energy of the middle 80% of its filled states, over all its element's atoms, and its marks are the means around their 10% and 90% points. Its count includes its share of the bonds, so a formally empty shell has one too.", "What a shell has below the lowest energy that is counted, as in the 2s bands of N, O and F, is left out, so its count can be short.", "Energies are from the valence-band top, and states are counted down to −12 eV, or −17 for Ba 5p and Sb 5s. A shell may have gaps between its marks, so its centre is a mean and needn't be a level. Weight in a distant band can pull a mark far out, and the centre too.", "The shares of the highest filled and the lowest empty state are means over any states that are degenerate with them. Those within 0.3 eV can differ, since a flatter band nearby can outweigh that state.", "The rest of the states lies in shells that aren't named, such as most elements' outer s, or in no orbital, as between the atoms. Most metals' empty p shells aren't projected on, so their neighbours' counts and shares take in part of that weight.", "The empty d shell of Ba is projected on for the shares, and not for the counts.", "The d shell of Ba is wide enough to take in part of the neighbours' states, so its weight in the filled states can be too high.", "These states are calculated without spin–orbit coupling, which would split Ba 5p and Sb 5p.", "The remaining notes are on the crystal's structure and ground state.", "The gap in r²SCAN+rVV10 is typically 20 to 30% too narrow, by our tests."], "values": {"filled_shells": {"Ba 5p": {"electrons_per_atom": 5.9, "centre_eV": -12.88, "lower_mark_eV": -13.3, "upper_mark_eV": -12.1}, "Sb 5s": {"electrons_per_atom": 1.8, "centre_eV": -7.39, "lower_mark_eV": -7.6, "upper_mark_eV": -7.2}, "Sb 5p": {"electrons_per_atom": 4.9, "centre_eV": -0.52, "lower_mark_eV": -1.0, "upper_mark_eV": -0.2}, "B 2p": {"electrons_per_atom": 1.0, "centre_eV": -5.65, "lower_mark_eV": -6.2, "upper_mark_eV": -5.4}, "O 2p": {"electrons_per_atom": 5.1, "centre_eV": -4.12, "lower_mark_eV": -6.6, "upper_mark_eV": -2.6}}, "shares_within_0.3_eV_of_the_valence_band_top_percent": {"Sb 5p": 74, "Ba 5d": 19, "O 2p": 1, "the rest": 5}, "shares_within_0.3_eV_of_the_conduction_band_bottom_percent": {"Ba 5d": 88, "O 2p": 3, "Sb 5p": 1, "the rest": 7}, "shares_of_the_highest_filled_state_percent": {"Sb 5p": 82, "Ba 5d": 12, "the rest": 6}, "shares_of_the_lowest_empty_state_percent": {"Ba 5d": 98, "the rest": 1}}, "structure": {"cell": {"a": 5.571, "c": 14.535}, "sites": [["Ba", "2b", 0, 0, 0.25], ["Ba", "4f", "1/3", "2/3", 0.6094], ["Sb", "2a", 0, 0, 0], ["B", "2c", "1/3", "2/3", 0.25], ["O", "6h", 0.4774, 0.9548, 0.25]], "relaxed_in": "r²SCAN+rVV10", "starting_structure": "a calculated one, made by putting other elements into a structure from the Materials Project or the Crystallography Open Database and relaxing it with the learned potential PET-OMat"}, "ground_state": {"method": "r²SCAN+rVV10", "program": "our DFT code", "energy_above_hull_meV_per_atom": 0, "magnetic_order": "none"}, "notes_on_the_results": {"notes": ["The highest energy at which Ba 5p holds most of the states is −12.33 eV, and the next band begins 4.65 eV above that."]}, "run_times": {"this_property": ["Our DFT code, r²SCAN+rVV10 single point with density of states, 2 runs (16 atoms, 75 k-points, 576-point k-mesh for the density of states): 21 to 24 s each on 16 vCPUs (AMD EPYC).", "Of these, the runs added for the analysis of the shells (methods run: r²SCAN+rVV10) used 6.4 vCPU-minutes.", "Of these, the runs added for the analysis of the band edges (methods run: r²SCAN+rVV10) used 5.6 vCPU-minutes.", "A calculation may also rest on runs that weren't added for it."]}}